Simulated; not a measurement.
{"series": "Exchange of hydroxide, oxide or water for C₂H₅NO₂, to give Ti(IV) with 1 × acetohydroxamate, at a net charge of q", "what_changes": "the net charge q, by protons", "about": "These values are gathered from the members' own records, and the series may have further members that aren't given here. A pair of members is compared in the methods that have both. The methods disagree on it if two put it in opposite orders, each by more than any stated margin, and it's otherwise too close to tell if one is within that margin. Signs are counted likewise. A percentage is null where the mean size is within the margin. Agreement between methods doesn't show that they're right.", "quantities": [{"quantity": "log₁₀ K of exchange, with 12 outer waters", "methods_and_checks": ["Single points in def2-TZVPD and SMD water, with any CCSD(T) in a local approximation (DLPNO) and near its basis limit, on B3LYP-D4's structures and vibrations of the lowest forms that a learned potential proposed, at 25 °C. Any CCSD(T) has ωB97M-V's outer waters. All methods share their arrangements, which scatter by about 6 kJ/mol a solute, so small differences between members may be chance. We found too few measured constants of this sort to check it. As a rough guide, this is the check of our binding constants. Against 553 binding constants that were measured, or follow from measured constants, ωB97M-V's values with 12 outer waters were 2.5 powers of ten off on average (50% of their mean size), with a mean error of +1.8.", "The local approximation can err more for a metal's oxo ions than for other species. On seven such reactions it was within 0.04 eV of canonical CCSD(T) for four, and off by 1.0, 2.2 and 2.3 powers of ten for the rest, the last being for HMnO₄'s pKa with no outer waters, which it puts at −2.0 against the canonical −4.3 (about 50% off)."], "members": [{"member": "q = +2", "note": "[TiO(H₂O)₅]²⁺ + C₂H₅NO₂ ⇌ [Ti(C₂H₄NO₂)(OH)(H₂O)₃]²⁺ + 2 H₂O.", "ωB97M-V": 5.5, "PBE0-D3(BJ)": 6.6, "r²SCAN-D4": 8.3}, {"member": "q = 0", "note": "[Ti(OH)₄(H₂O)₂] + C₂H₅NO₂ ⇌ [Ti(C₂H₄NO₂)(OH)₃(H₂O)] + 2 H₂O.", "ωB97M-V": 11.5, "r²SCAN-D4": 11.6, "CCSD(T)": 13.0}, {"member": "q = −2", "note": "[TiO(OH)₄]²⁻ + C₂H₅NO₂ ⇌ [TiO(C₂H₃NO₂)(OH)₂]²⁻ + 2 H₂O.", "ωB97M-V": 6.5, "PBE0-D3(BJ)": 7.4, "r²SCAN-D4": 7.3}]}, {"quantity": "log₁₀ K of exchange, with no outer waters", "methods_and_checks": ["Single points in def2-TZVPD and SMD water, with any CCSD(T) in a local approximation (DLPNO) and near its basis limit, on B3LYP-D4's structures and vibrations of the lowest forms that a learned potential proposed, at 25 °C. Each species' form was chosen by ωB97M-V, allowing for outer waters, and so needn't be its lowest without them, or in another method. We found too few measured constants of this sort to check it. As a rough guide, this is the check of our binding constants. Against 553 binding constants that were measured, or follow from measured constants, ωB97M-V's values with no outer waters were 9.3 powers of ten off on average (185% of their mean size), with a mean error of +9.3.", "The local approximation can err more for a metal's oxo ions than for other species. On seven such reactions it was within 0.04 eV of canonical CCSD(T) for four, and off by 1.0, 2.2 and 2.3 powers of ten for the rest, the last being for HMnO₄'s pKa with no outer waters, which it puts at −2.0 against the canonical −4.3 (about 50% off)."], "members": [{"member": "q = +2", "note": "[TiO(H₂O)₅]²⁺ + C₂H₅NO₂ ⇌ [Ti(C₂H₄NO₂)(OH)(H₂O)₃]²⁺ + 2 H₂O.", "ωB97M-V": 3.7, "PBE0-D3(BJ)": 5.5, "r²SCAN-D4": 7.1, "LC-ωPBE-D3(BJ)": 3.3}, {"member": "q = 0", "note": "[Ti(OH)₄(H₂O)₂] + C₂H₅NO₂ ⇌ [Ti(C₂H₄NO₂)(OH)₃(H₂O)] + 2 H₂O.", "ωB97M-V": 11.1, "PBE0-D3(BJ)": 11.6, "r²SCAN-D4": 11.5, "LC-ωPBE-D3(BJ)": 11.8, "CCSD(T)": 12.5}, {"member": "q = −2", "note": "[TiO(OH)₄]²⁻ + C₂H₅NO₂ ⇌ [TiO(C₂H₃NO₂)(OH)₂]²⁻ + 2 H₂O.", "ωB97M-V": 9.0, "PBE0-D3(BJ)": 9.0, "r²SCAN-D4": 9.4, "LC-ωPBE-D3(BJ)": 8.5}]}, {"quantity": "the product's shortest bond from the centre to that ligand, in Å", "methods_and_checks": ["B3LYP-D4 in C-PCM water, with no outer waters. Each species' form was chosen by ωB97M-V, allowing for outer waters, and so needn't be its lowest without them, or in another method."], "members": [{"member": "q = +2", "note": "In [Ti(C₂H₄NO₂)(OH)(H₂O)₃]²⁺.", "B3LYP-D4": 1.914}, {"member": "q = 0", "note": "In [Ti(C₂H₄NO₂)(OH)₃(H₂O)].", "B3LYP-D4": 1.999}, {"member": "q = −2", "note": "In [TiO(C₂H₃NO₂)(OH)₂]²⁻.", "B3LYP-D4": 1.989}]}]}